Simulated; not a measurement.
{"formula": "BaHo2O4", "space_group": "Pnma", "property": "elastic stiffness", "method": {"name": "r²SCAN, from the stresses under strains of about 1% with the atoms relaxed, at 0 K", "program": "our DFT code", "known_error": "In our tests of r²SCAN on semiconductors and insulators without moments, the bulk modulus was typically 6% from the measured one (167 crystals), and the shear modulus 4%, mostly too high (57)."}, "notes": ["The constants are the independent ones, in Voigt's notation, with x along a and y in the plane of a and b.", "The first three moduli are a polycrystal's, as Hill's means of Reuss's and Voigt's bounds, and they give the sound speeds and the Debye temperature. The hydrostatic bulk modulus is a single crystal's, in the limit of zero pressure. The minimum conductivity is Cahill's estimate of what vibrations alone would carry in the same solid fully disordered, at high temperature, and isn't the crystal's.", "An elastically stable crystal can still have unstable vibrations.", "With 4f held in the core, any softening from those electrons' order or their response to a strain is left out. In our tests on 19 such crystals of trivalent lanthanides, eight of them elements, the bulk modulus was typically 4% from the measured one.", "The remaining notes are on the crystal's structure and ground state.", "Ho is calculated as trivalent, with its 4f electrons held in the core, so their moment and levels are left out. Its PAW file is pslibrary's, regenerated with an added f projector that was set by agreement with VASP.", "The gap in r²SCAN is usually too narrow, but the 4f levels that are left out, above all Pr's and Tb's, can really lie inside a wide gap, and make the real one narrower still."], "caution": "The crystal's structure or ground state is in some doubt; see the notes after the results.", "structure": {"cell": {"a": 10.371, "b": 3.432, "c": 12.053}, "sites": [["Ba", "4c", 0.2469, 0.25, 0.1492], ["Ho", "4c", 0.0736, 0.25, 0.3891], ["Ho", "4c", 0.0779, 0.25, 0.8913], ["O", "4c", 0.0701, 0.25, 0.5742], ["O", "4c", 0.2905, 0.25, 0.8423], ["O", "4c", 0.385, 0.25, 0.518], ["O", "4c", 0.4813, 0.25, 0.2828]], "relaxed_in": "r²SCAN", "starting_structure": "a calculated one from the Materials Project"}, "values": {"bulk_modulus_GPa": 130, "shear_modulus_GPa": 66.6, "young_modulus_GPa": 171, "poisson_ratio": 0.28, "elastically_stable": true, "elastic_constants_GPa": {"C11": 201, "C12": 74.1, "C13": 83.7, "C22": 273, "C23": 90.5, "C33": 213, "C44": 65.7, "C55": 64.4, "C66": 59.8}, "density_g_per_cm3": 8.23, "hydrostatic_bulk_modulus_GPa": 129, "bulk_modulus_bounds_GPa": [129, 132], "shear_modulus_bounds_GPa": [66.0, 67.3], "universal_anisotropy_index": 0.11, "bulk_over_shear_modulus": 1.96, "young_moduli_along_x_y_z_GPa": [162, 226, 164], "linear_compressibilities_along_x_y_z_per_TPa": [3.17, 1.93, 2.62], "longitudinal_sound_speed_km_per_s": 5.16, "transverse_sound_speed_km_per_s": 2.85, "mean_sound_speed_km_per_s": 3.17, "debye_temperature_K": 380, "minimum_lattice_thermal_conductivity_W_per_m_K": 0.98}, "ground_state": {"method": "r²SCAN", "program": "our DFT code", "energy_above_hull_meV_per_atom": 0, "magnetic_order_without_4f_moments": "none"}, "notes_on_the_results": {"notes": ["The remaining notes are on the crystal's structure and ground state.", "Learned potentials relaxed some other structures of this formula and put them higher, and DFT didn't calculate them, so one may still be lower."]}, "run_times": {"this_property": ["Our DFT code, r²SCAN relaxation in a fixed cell for the elastic constants, 7 runs (28 atoms, 60 k-points): from 18 s (2 steps) to 39 s (5 steps) on 16 vCPUs (AMD EPYC), summing to 3.6 min."]}}